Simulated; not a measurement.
{"formula": "TiBiSb", "space_group": "Fmmm", "property": "optical response and colour of a metal", "method": {"name": "r²SCAN", "program": "dft", "known_error": "In our tests on 21 metals, its reflectance near 633 nm missed the measured one by 4 percentage points in the median, but by 19 to 28 in copper, TiN and AuAl₂, and in an earlier test by 38 in VN."}, "notes": ["The spectrum is that of independent particles, without local fields or spin–orbit coupling. The free electrons' damping isn't calculated, but taken as 0.1 eV. The transitions between bands are smeared by 0.1 eV, and their lifetimes, which would smooth peaks and dips, are left out.", "A reflectance is a flat surface's at normal incidence, and the colour is that of its mirror reflection in daylight. They and ε are means over polarisations. The film is free-standing and has that mean ε, and the sunlight is AM1.5G. The sphere is far smaller than the wavelength, and a value for a range is a mean over photon energy.", "The lowest plasmon is taken as the first energy at which ε₁ rises through zero with an ε₂ under 2, or under 5 if that zero is sharp. The strongest peak of energy loss can lie far higher. Over 8 eV ε₁ often grazes zero, so the plasmon can be many eV wide, and another zero could have counted. Its energy hasn't been tested against measurement."], "values": {"unscreened_plasma_energy_of_free_electrons_eV": 1.91, "least_unscreened_plasma_energy_over_polarisations_eV": 1.73, "polarisation_of_plasmon_and_onset": "along a", "lowest_plasmon_eV": 16.96, "interband_onset_eV": null, "reflectance_percent": {"450 nm": 59, "550 nm": 57, "633 nm": 58, "650 nm": 58}, "permittivity_at_633_nm": {"ε1": 9.4, "ε2": 31}, "interband_ε2": {"0.5 eV": 44, "0.75 eV": 42, "1 eV": 33, "1.25 eV": 35, "1.5 eV": 33, "2 eV": 31, "3 eV": 28, "5 eV": 10}, "colour_CIELAB": {"L*": 80, "a*": 1, "b*": -1, "C*": 1}, "sunlight_absorbed_by_an_opaque_piece_percent": 42, "daylight_through_a_10_nm_film_percent": 14, "width_of_hyperbolic_range_eV": 0.0, "absorption_of_a_small_sphere_in_water_um2_per_um3": {"400 to 700 nm": 8.1, "700 to 1350 nm": 2.8}, "mean_interband_ε2_from_800_to_2500_nm": 37}, "structure": {"cell": {"a": 5.86, "b": 9.566, "c": 9.825}, "sites": [["Ti", "8f", 0.25, 0.25, 0.25], ["Bi", "8h", 0, 0.1568, 0], ["Sb", "8i", 0, 0, 0.3478]], "relaxed_in": "r²SCAN", "starting_structure": "a calculated one from the Open Quantum Materials Database"}, "ground_state": {"method": "r²SCAN", "program": "dft", "energy_above_hull_meV_per_atom": 103, "magnetic_order": "none"}, "notes_on_the_results": {"notes": ["The free electrons' plasma energy is 1.91 eV (2.2 along a, 1.8 along b and 1.7 along c). The plasmon is given for light polarised along a, where the crystal conducts best. That polarisation's ε₁ first rises through zero at 0.23 eV, but with an ε₂ of 91 that is too damped to count as a plasmon. The lowest zero that is sharp, or has little loss, is the plasmon at 16.96 eV.", "For light polarised along a, the ε₂ of the transitions between bands is already over 1 at 0.3 eV, the lowest energy that is looked at, so no onset is given. A clear window, in which it stays under 1 just above the plasmon, is looked for only where the plasmon lies under 5 eV.", "At 633 nm, by axis, ε is −1.2 + 35i along a, 13 + 30i along b and 16 + 30i along c. Depending on the polarisation, it reflects 63% along a, 56% along b and 55% along c, a contrast of 7 points by the unrounded values.", "The absorption of a small sphere of it in water has no strong, clear peak between 0.5 and 5 eV, but rises to 45 μm² per μm³ by 5 eV. The sphere's plasmon needs ε₁ near −3.5 and a small ε₂.", "From 1.90 eV to 2.34 eV, ε₁ is negative for one polarisation and positive for another, and that is the widest of several such stretches. But to count as hyperbolic it has to be larger in size than ε₂ in both, and no such range is 0.05 eV wide. Within that stretch it comes nearest at 2.08 eV, where ε is −2.5 + 31i along a, 13 + 31i along b and 15 + 28i along c."]}, "run_times": {"this_property": ["r²SCAN single point with independent-particle optics (6 atoms, 8×8×8 k-mesh, 93 bands, k·p interpolation between the k-points): 1.8 min on 4 vCPUs (Intel Xeon)."]}}